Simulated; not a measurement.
{"formula": "BaCr2AsO10", "space_group": "P-1", "property": "electric field gradients and quadrupole couplings", "method": {"name": "r²SCAN", "program": "dft", "known_error": "In our tests on 74 crystals, 83 quadrupole couplings of various elements lay typically 10% from the measured ones, and within 25% four times in five, though small ones can be far off."}, "notes": ["The gradients are for atoms at rest. Vzz is the tensor's principal value of largest size. A coupling is the size of eQVzz/h, for the isotope's tabulated quadrupole moment Q (Stone, IAEA, INDC(NDS)-0833, 2021). A site's number counts its element's sites in the structure's order.", "The remaining notes are on the crystal's structure and ground state.", "In a chromate or an alkali metal's vanadate, the gap in r²SCAN can be too wide, as four were by 15 to 23% in our tests."], "caution": "Some of these results are doubtful; see the notes after them.", "values": {"sites": {"Ba": {"Vzz_1e21_V_per_m2": 5.39, "asymmetry": 0.59, "isotope": "137Ba", "quadrupole_coupling_size_MHz": 30.8, "highest_NQR_line_MHz": 16.2}, "Cr1": {"Vzz_1e21_V_per_m2": 4.89, "asymmetry": 0.07, "isotope": "53Cr", "quadrupole_coupling_size_MHz": 17.7, "highest_NQR_line_MHz": 8.87}, "Cr2": {"Vzz_1e21_V_per_m2": 4.99, "asymmetry": 0.35, "isotope": "53Cr", "quadrupole_coupling_size_MHz": 18.1, "highest_NQR_line_MHz": 9.24}, "As": {"Vzz_1e21_V_per_m2": -13.2, "asymmetry": 0.57, "Vzz_axis": "towards a neighbouring O", "isotope": "75As", "quadrupole_coupling_size_MHz": 99.4, "highest_NQR_line_MHz": 52.3}, "O1": {"Vzz_1e21_V_per_m2": -5.37, "asymmetry": 0.62, "isotope": "17O", "quadrupole_coupling_size_MHz": 3.32, "highest_NQR_line_MHz": 0.937}, "O2": {"Vzz_1e21_V_per_m2": 13.1, "asymmetry": 0.31, "isotope": "17O", "quadrupole_coupling_size_MHz": 8.12, "highest_NQR_line_MHz": 2.39}, "O3": {"Vzz_1e21_V_per_m2": -5.44, "asymmetry": 0.62, "isotope": "17O", "quadrupole_coupling_size_MHz": 3.37, "highest_NQR_line_MHz": 0.948}, "O4": {"Vzz_1e21_V_per_m2": -4.96, "asymmetry": 0.69, "isotope": "17O", "quadrupole_coupling_size_MHz": 3.07, "highest_NQR_line_MHz": 0.855}, "O5": {"Vzz_1e21_V_per_m2": -5.28, "asymmetry": 0.7, "isotope": "17O", "quadrupole_coupling_size_MHz": 3.27, "highest_NQR_line_MHz": 0.908}, "O6": {"Vzz_1e21_V_per_m2": -5.7, "asymmetry": 0.69, "isotope": "17O", "quadrupole_coupling_size_MHz": 3.53, "highest_NQR_line_MHz": 0.982}, "O7": {"Vzz_1e21_V_per_m2": 13.1, "asymmetry": 0.43, "isotope": "17O", "quadrupole_coupling_size_MHz": 8.09, "highest_NQR_line_MHz": 2.35}, "O8": {"Vzz_1e21_V_per_m2": 27.7, "asymmetry": 0.85, "isotope": "17O", "quadrupole_coupling_size_MHz": 17.1, "highest_NQR_line_MHz": 4.65}, "O9": {"Vzz_1e21_V_per_m2": 15.6, "asymmetry": 0.15, "isotope": "17O", "quadrupole_coupling_size_MHz": 9.67, "highest_NQR_line_MHz": 2.89}, "O10": {"Vzz_1e21_V_per_m2": -4.79, "asymmetry": 0.68, "isotope": "17O", "quadrupole_coupling_size_MHz": 2.97, "highest_NQR_line_MHz": 0.828}}}, "structure": {"cell": {"a": 7.413, "b": 7.959, "c": 8.327, "alpha": 119.79, "beta": 92.47, "gamma": 100.44}, "sites": [["Ba", "2i", 0.2189, 0.3435, 0.2911], ["Cr", "2i", 0.0791, 0.7745, 0.201], ["Cr", "2i", 0.2935, 0.8912, 0.7466], ["As", "2i", 0.3542, 0.2841, 0.7235], ["O", "2i", 0.0406, 0.6964, 0.9822], ["O", "2i", 0.1306, 0.3055, 0.7285], ["O", "2i", 0.1437, 0.0134, 0.3202], ["O", "2i", 0.1429, 0.6898, 0.5958], ["O", "2i", 0.2323, 0.6784, 0.2433], ["O", "2i", 0.2004, 0.0184, 0.9248], ["O", "2i", 0.3638, 0.0451, 0.6463], ["O", "2i", 0.4582, 0.3947, 0.9644], ["O", "2i", 0.4479, 0.3875, 0.6111], ["O", "2i", 0.4725, 0.8372, 0.8031]], "relaxed_in": "r²SCAN", "starting_structure": "a calculated one from the Alexandria database"}, "ground_state": {"method": "r²SCAN", "program": "dft", "energy_above_hull_meV_per_atom": 57, "magnetic_order": "none"}, "notes_on_the_results": {"notes": ["By Löwdin's projections, As's p orbital along the axis of Vzz holds 0.65 electrons, and the two across it 0.64 each on average. These counts move charge from anions to cations, so they compare only between sites with like neighbours, and to about 0.03 electron. In our tests an imbalance of under 0.2 electron followed the gradient poorly.", "Where the asymmetry is near 1, Vzz's sign and axis say little.", "The remaining notes are on the crystal's structure and ground state.", "The crystal's relaxation moved far from the starting structure."]}, "run_times": {"this_property": ["r²SCAN single point with electric field gradients (28 atoms, 120 k-points): 24 s on 16 vCPUs (AMD EPYC).", "r²SCAN single point (28 atoms, 120 k-points): 38 s on 16 vCPUs (AMD EPYC).", "Together these used 17 vCPU-minutes."]}}